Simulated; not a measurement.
{"formula": "Sm4MgRh", "space_group": "F-43m", "property": "electric field gradients and quadrupole couplings", "method": {"name": "r²SCAN", "program": "our DFT code", "known_error": "In our tests on 74 crystals, 83 quadrupole couplings of various elements lay typically 10% from the measured ones, and within 25% four times in five, though small ones can be far off."}, "notes": ["The gradients are for atoms at rest. Vzz is the tensor's principal value of largest size. A coupling is the size of eQVzz/h, for the isotope's tabulated quadrupole moment Q (Stone, IAEA, INDC(NDS)-0833, 2021). A site's number counts its element's sites in the structure's order.", "In our tests on five metals of lanthanides with 4f in the core, each relaxed in both codes, our DFT code's and VASP's gradients at atoms other than the lanthanide and Pt differed by up to a quarter, and small ones and their asymmetries by more.", "Any hyperfine field from the 4f moments of Sm is left out.", "The remaining notes are on the crystal's structure and ground state.", "Sm is calculated as trivalent, with its 4f electrons held in the core, so their moment and levels are left out. Its PAW file is pslibrary's, regenerated with an added f projector that was set by agreement with VASP."], "caution": "Some of these results are doubtful; see the notes after them.", "structure": {"cell": {"a": 13.947}, "sites": [["Sm", "16e", 0.0964, 0.0964, 0.0964], ["Sm", "24f", 0.3135, 0, 0], ["Sm", "24g", 0.5622, 0.25, 0.25], ["Mg", "16e", 0.3289, 0.3289, 0.3289], ["Rh", "16e", 0.8918, 0.8918, 0.8918]], "relaxed_in": "r²SCAN", "starting_structure": "a calculated one from the Materials Project"}, "values": {"sites": {"Sm1": {"Vzz_1e21_V_per_m2": null}, "Sm2": {"Vzz_1e21_V_per_m2": null}, "Sm3": {"Vzz_1e21_V_per_m2": null}, "Mg": {"Vzz_1e21_V_per_m2": 0.05, "asymmetry": 0.0, "Vzz_axis": "along ⟨111⟩", "isotope": "25Mg", "quadrupole_coupling_size_MHz": 0.254, "highest_NQR_line_MHz": 0.076}, "Rh": {"Vzz_1e21_V_per_m2": 11.0, "asymmetry": 0.0}}}, "ground_state": {"method": "r²SCAN", "program": "our DFT code", "energy_above_hull_meV_per_atom": 0, "magnetic_order_without_4f_moments": "none"}, "notes_on_the_results": {"notes": ["In 10²¹ V/m², Vzz comes out as −4.75 (asymmetry 0.00) at Sm1, +0.72 (asymmetry 0.35) at Sm2 and −9.18 (asymmetry 0.12) at Sm3. That isn't given as a value, since the 4f electrons are frozen as a round shell, which leaves out their own gradient.", "Among the atoms of Mg, Vzz lies along 4 different directions.", "At Rh, a coarser mesh of k-points may change the gradient by up to a quarter, or by 0.04 × 10²¹ V/m² where it is small."]}, "run_times": {"this_property": ["Our DFT code, r²SCAN single point with electric field gradients (24 atoms, 7×7×7 k-mesh): 54 s on 16 vCPUs (Intel Xeon).", "Our DFT code, r²SCAN single point with electric field gradients (24 atoms, 5×5×5 k-mesh): 35 s on 4 vCPUs (AMD EPYC).", "Together these used 17 vCPU-minutes."]}}